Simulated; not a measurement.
{"formula": "BaCo2AsP", "space_group": "I4mm", "property": "magnetic ground state among collinear orders", "method": {"name": "r²SCAN", "program": "our DFT code", "known_error": "On metals of V to Ni other than oxides and halides in our tests, it told rightly whether a magnet has a net moment or is an antiferromagnet in 82 of 96, made strong magnets' net moments 14% too large on average, and gave moments to 13 of 22 that have no magnetic order. Its competing phases and elements may have used any of our builds. Put on one zero, their energies agreed within 0.13 meV per atom in nine of ten, but about one magnetic run in fifty ended in another state."}, "notes": ["The moments are spins alone, and a site's is that within a sphere whose radius is about 0.4 of its atom's shortest bond.", "The polarisation is averaged over about 0.1 eV.", "Moments that are too large can reverse the polarisation's sign, as they do in iron.", "r²SCAN puts the magnetic metals Cr, Fe and Co too low in energy beside many of their compounds, so one that has been made can seem unstable, most of all where that element is among its competing phases.", "In our tests r²SCAN made most magnetic metals' net moments too large, a few by over half. A weak moment can be several times too large, and even a large one may not be real."], "caution": "Some of these results are doubtful; see the notes after them.", "structure": {"cell": {"a": 3.879, "c": 12.451}, "sites": [["Ba", "2a", 0, 0, 0], ["Co", "4b", 0, 0.5, 0.24], ["As", "2a", 0, 0, 0.3409], ["P", "2a", 0, 0, 0.6581]], "relaxed_in": "r²SCAN", "starting_structure": "a calculated one from the Open Quantum Materials Database"}, "values": {"magnetic_order": "ferromagnetic", "kind_of_order_is_decided_in_this_method": false, "net_moment_μB_per_formula_unit": 1.12, "magnetisation_T": 0.14, "site_moments_μB": {"Co": 0.59}, "spin_polarisation_at_fermi_level_percent": 42, "list_of_orders": [{"order": "parallel spins", "energy_meV_per_magnetic_atom": 0}, {"order": "spins opposed in none of the Co–Co pairs at 2.74 Å, none at 3.88 Å and all at 6.23 Å", "energy_meV_per_magnetic_atom": 1.0}, {"order": "spins opposed in half of the Co–Co pairs at 2.74 Å, all at 3.88 Å and all at 6.23 Å (0.8 μB on Co)", "energy_meV_per_magnetic_atom": 22}, {"order": "spins opposed in half of the Co–Co pairs at 2.74 Å, all at 3.88 Å and half at 6.23 Å (0.8 μB on Co)", "energy_meV_per_magnetic_atom": 22}, {"order": "spins opposed in all of the Co–Co pairs at 2.74 Å, none at 3.88 Å and all at 6.23 Å (0.3 μB on Co)", "energy_meV_per_magnetic_atom": 76}]}, "ground_state": {"method": "r²SCAN", "program": "our DFT code", "energy_above_hull_meV_per_atom": 49}, "repeats": [{"of": "relaxation and ground state", "report": ["VASP relaxed BaCo₂AsP again in r²SCAN, from our DFT code's structure but with its own starting spins, with VASP's own PAW files and energies of the elements. Our DFT code's values are in brackets.", "It has space group I4mm, with a = 3.870 Å (3.879 Å), c = 12.493 Å (12.451 Å), and no atom shifted by more than 0.008 Å within the cell.", "Formation energy: −0.744 eV per atom (−0.744).", "Volume: 18.71 Å³ per atom (18.74).", "Gap: 0.00 eV (0.00).", "Net moment: 1.07 μB per formula unit (1.12).", "Largest site moment: 0.57 μB (0.59).", "Magnetism: undecided, since the lowest states are too close to rank with confidence. The results here are for one of them, which is ferromagnetic, with a net moment of 1.07 μB per formula unit (μ₀M = 0.133 T). The moments within atomic spheres, whose radii are about 0.4 of each atom's shortest bond and so grow with it, are Co 0.57 μB.", "This is the lowest state found from ten collinear starts. On the structure relaxed from parallel spins, rougher runs with fewer k-points give the states these energies in meV per Co, by the share of Co–Co pairs that are opposed: parallel, 0; none at 2.74 Å, none at 3.87 Å and all at 6.25 Å, +1.8; half at 2.74 Å, all at 3.87 Å and all at 6.25 Å (0.8 μB on Co), +22; half at 2.74 Å, all at 3.87 Å and none at 6.25 Å (0.8 μB on Co), +23; all at 2.74 Å, none at 3.87 Å and none at 6.25 Å (0.3 μB on Co), +77. The list leaves out further states, from +23 up."], "run_times": {"this_calculation": ["VASP, r²SCAN single point, 9 runs: from 1.8 min (5 atoms, 400 k-points, light settings) to 12 min (10 atoms, 196 k-points, spin-polarised, light settings) on 4 vCPUs, summing to 41 min.", "VASP, r²SCAN single point, 7 runs (spin-polarised): from 4.7 min (10 atoms, 200 k-points, light settings) to 42 min (20 atoms, 128 k-points, light settings) on 16 vCPUs, summing to 1.9 h.", "The learned potential PET-OMat, finite-difference Hessian to precondition DFT's relaxation, 3 runs: from 8 s (5 atoms) to 8 s (10 atoms) on 4 vCPUs (Intel Xeon), summing to 24 s.", "VASP, r²SCAN relaxation, 3 runs (spin-polarised): from 3.8 min (5 atoms, 243 k-points, 3 steps) to 27 min (10 atoms, 120 k-points, 6 steps) on 16 vCPUs, summing to 50 min.", "VASP, r²SCAN single point with band energies (5 atoms, 512 k-points, bands at 127 k-points, spin-polarised): 4.5 min on 16 vCPUs (AMD EPYC).", "Together these used 47 vCPU-hours."]}}], "notes_on_the_results": {"notes": ["By their coarse meshes of k-points, the list's energies can be several meV off.", "The magnetic order is undecided, since the lowest states are too close to rank with confidence. The values are for one of them.", "This is the lowest state found from ten collinear starts. The list's distances and energies, per Co, are from rougher runs with fewer k-points, on the structure relaxed from parallel spins. The list leaves out further states, from +22 up."]}}